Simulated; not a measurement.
{"material": "amorphous Sc₀.₇Ti₀.₃O₁.₆₅ on 4H-SiC", "family": "amorphous insulators on GaN and silicon carbide", "design": {"channel": "4H-SiC", "host": "Sc", "guest": "Ti", "share": 0.3, "nitrogen": 0}, "what": "one cell of amorphous Sc₀.₇Ti₀.₃O₁.₆₅", "formula": "Sc28Ti12O66", "method": "Quenched from the melt with the learned potential PET-MAD, which also gave the vibrations, and relaxed with its cell in r²SCAN (our DFT code). The gap with vibrations is from one snapshot, so its difference from the gap at rest is noisy. A gap is at Γ. It passes over one filled level for every 20 anions, and up to as many empty ones that are spread over fewer than ten atoms. The optical permittivity is from r²SCAN in VASP.", "check_against_measurements": {"summary": "Barriers for holes were compared with 18 photoemission values from three groups, mostly of simple oxides on GaN. A change of insulator within one group's values was 0.63 eV off, against 1.03 eV for predicting no change, but among the metal oxides alone it was hardly better than predicting no change. Barriers for electrons failed the same check (1.6 eV off, no better than no change), and oxynitrides, the interface's own dipole and the other properties are unchecked.", "properties": {"barrier for holes": {"bar": "missed, with an error in a change of 0.63 eV, where 0.5 was allowed and predicting no change gives 1.03", "least_change_taken_as_resolved": "0.65 eV"}}, "failed": {"barrier for electrons": "an error in a change of 1.63 eV, against a bar of 0.50 and 1.60 for predicting no change"}}, "known_limit": "Against 12 measured cases on GaN and SiC, ten of this method's conduction edges were within about 0.8 eV, as often high as low. MgO's was about 3 eV too low, and that of an oxide of Al and Ti 1.5 eV too high. So a change in the barrier for electrons between insulators was no better than predicting none.", "caveats": ["By our own rule, a cell is partly crystallised if its cations' strongest Bragg peak is over half a perfect crystal's. Glassy ones have 0.15 to 0.4 of it, and some lie between.", "The hybrid's gaps of these glasses can miss those of real films by about 2 eV either way. Silica's is 9.9 eV against a measured 8.9 (Afanas'ev and Stesmans, 2000), and MgO's barriers on GaN are 2.3 eV for holes and 0.1 for electrons, against a measured 1.2 and 2.8 (Supardan and colleagues, 2019)."], "quench_ps": 14.7, "partly_crystallised": false, "density_g_cm3": 3.532, "optical_permittivity_zz": 4.178, "gap_ev": {"r2scan": 3.64, "hse06": 4.859, "dielectric_dependent_pbe0": 5.525, "dielectric_dependent_pbe0_with_vibrations": 5.321}, "cations": {"Sc": {"anions_around": 5.786, "median_bond_angstrom": 2.103}, "Ti": {"anions_around": 5.5, "median_bond_angstrom": 1.93}}, "largest_force_left_ev_angstrom": 0.043, "structure_from_learned_potential": {"lattice_angstrom": [[11.061, 0.0, 0.0], [0.0, 11.061, 0.0], [0.0, 0.0, 11.061]], "sites_fractional": [["O", 0.7936, 0.5487, 0.2161], ["Sc", 0.1136, 0.7932, 0.5312], ["Sc", 0.0927, 0.785, 0.1328], ["Ti", 0.9708, 0.2731, 0.4594], ["Sc", 0.4687, 0.0026, 0.907], ["Sc", 0.8184, 0.6941, 0.3146], ["O", 0.2605, 0.2747, 0.6447], ["O", 0.3326, 0.6732, 0.8757], ["O", 0.7378, 0.9882, 0.4372], ["O", 0.3775, 0.5625, 0.0946], ["O", 0.8426, 0.5105, 0.8894], ["O", 0.4857, 0.4333, 0.9009], ["Ti", 0.7544, 0.0921, 0.284], ["Ti", 0.9198, 0.8479, 0.8093], ["O", 0.5268, 0.2996, 0.5844], ["Ti", 0.0067, 0.1243, 0.801], ["Sc", 0.4268, 0.901, 0.6278], ["Sc", 0.281, 0.5837, 0.2494], ["Sc", 0.6754, 0.64, 0.6086], ["Sc", 0.1493, 0.6333, 0.9063], ["O", 0.7403, 0.7393, 0.4735], ["O", 0.97, 0.6707, 0.4197], ["O", 0.594, 0.1059, 0.2781], ["O", 0.7068, 0.1516, 0.6715], ["O", 0.0862, 0.559, 0.7547], ["Sc", 0.2528, 0.1668, 0.0966], ["Sc", 0.8574, 0.3312, 0.9224], ["O", 0.8071, 0.0029, 0.1566], ["O", 0.4073, 0.5309, 0.374], ["Ti", 0.7468, 0.3881, 0.1933], ["O", 0.6159, 0.3867, 0.295], ["O", 0.872, 0.1453, 0.921], ["Ti", 0.2016, 0.9691, 0.8978], ["O", 0.9677, 0.7104, 0.9057], ["O", 0.2643, 0.7524, 0.195], ["Sc", 0.1077, 0.0668, 0.3143], ["O", 0.6875, 0.335, 0.8254], ["Sc", 0.702, 0.3459, 0.636], ["Sc", 0.434, 0.0992, 0.3618], ["O", 0.6067, 0.4942, 0.5254], ["O", 0.4843, 0.9373, 0.4385], ["O", 0.893, 0.7593, 0.1553], ["O", 0.1426, 0.0414, 0.7451], ["Sc", 0.0584, 0.3686, 0.1822], ["Sc", 0.6394, 0.7839, 0.8506], ["O", 0.5759, 0.9368, 0.7628], ["O", 0.6155, 0.1152, 0.9619], ["O", 0.0099, 0.3, 0.8183], ["O", 0.1287, 0.127, 0.9542], ["Sc", 0.3662, 0.7563, 0.0346], ["O", 0.3199, 0.0137, 0.0138], ["O", 0.7726, 0.8968, 0.918], ["O", 0.884, 0.0044, 0.7256], ["O", 0.0137, 0.9509, 0.9108], ["O", 0.1881, 0.8112, 0.9768], ["O", 0.1947, 0.644, 0.4307], ["O", 0.2217, 0.3547, 0.1], ["Sc", 0.2554, 0.3656, 0.4693], ["O", 0.0781, 0.4247, 0.5467], ["Sc", 0.7305, 0.8414, 0.0938], ["Sc", 0.8321, 0.0881, 0.565], ["O", 0.5754, 0.619, 0.7772], ["O", 0.3361, 0.9363, 0.7993], ["O", 0.0022, 0.1753, 0.62], ["Sc", 0.1404, 0.3937, 0.734], ["O", 0.0659, 0.1889, 0.1742], ["O", 0.3313, 0.5071, 0.6167], ["O", 0.2838, 0.7949, 0.5932], ["O", 0.664, 0.8079, 0.2658], ["O", 0.3685, 0.0774, 0.5738], ["O", 0.2869, 0.0911, 0.2601], ["Sc", 0.1716, 0.1008, 0.5784], ["Ti", 0.5181, 0.4087, 0.4188], ["Sc", 0.365, 0.6508, 0.516], ["Ti", 0.6303, 0.8579, 0.4206], ["O", 0.4543, 0.1874, 0.8162], ["O", 0.7047, 0.6716, 0.9991], ["O", 0.6728, 0.3717, 0.044], ["O", 0.9133, 0.4006, 0.0815], ["O", 0.801, 0.5064, 0.648], ["O", 0.3978, 0.283, 0.4002], ["O", 0.1453, 0.2195, 0.4321], ["O", 0.783, 0.7434, 0.7377], ["O", 0.4234, 0.2655, 0.0461], ["Sc", 0.9124, 0.604, 0.7448], ["Sc", 0.9715, 0.0629, 0.0659], ["Sc", 0.7276, 0.0574, 0.8224], ["Ti", 0.056, 0.5304, 0.42], ["O", 0.0096, 0.7876, 0.6813], ["O", 0.9304, 0.1244, 0.3875], ["O", 0.5225, 0.7492, 0.5587], ["O", 0.0639, 0.9534, 0.1793], ["O", 0.2532, 0.4497, 0.8759], ["O", 0.5246, 0.8454, 0.9972], ["Sc", 0.8917, 0.5988, 0.0503], ["Sc", 0.4022, 0.5445, 0.7799], ["O", 0.1722, 0.451, 0.3153], ["O", 0.0851, 0.5954, 0.086], ["Sc", 0.6583, 0.5169, 0.9088], ["Ti", 0.3461, 0.4196, 0.014], ["Ti", 0.5595, 0.2671, 0.9429], ["Ti", 0.4162, 0.2111, 0.6604], ["O", 0.8027, 0.2391, 0.2257], ["O", 0.9578, 0.4042, 0.3458], ["O", 0.1221, 0.9621, 0.4692], ["O", 0.8167, 0.2789, 0.5127]]}, "structure_after_r2scan": {"lattice_angstrom": [[10.982, -0.179, -0.013], [-0.179, 11.173, 0.005], [-0.013, 0.005, 11.073]], "sites_fractional": [["O", 0.7988, 0.5487, 0.2137], ["Sc", 0.1124, 0.7907, 0.5273], ["Sc", 0.0969, 0.7874, 0.1325], ["Ti", 0.9696, 0.2727, 0.4609], ["Sc", 0.4707, 0.0026, 0.9067], ["Sc", 0.8172, 0.6934, 0.3135], ["O", 0.2627, 0.2754, 0.6366], ["O", 0.3365, 0.6772, 0.8784], ["O", 0.737, 0.9846, 0.4398], ["O", 0.3782, 0.562, 0.0973], ["O", 0.8445, 0.513, 0.8903], ["O", 0.4848, 0.4333, 0.901], ["Ti", 0.7565, 0.0925, 0.2841], ["Ti", 0.9202, 0.8496, 0.8059], ["O", 0.5349, 0.2853, 0.5751], ["Ti", 0.0122, 0.1299, 0.8008], ["Sc", 0.4261, 0.8989, 0.6279], ["Sc", 0.2838, 0.5843, 0.2521], ["Sc", 0.672, 0.6394, 0.6115], ["Sc", 0.1495, 0.6399, 0.9044], ["O", 0.7354, 0.7354, 0.4711], ["O", 0.9692, 0.6667, 0.4175], ["O", 0.5943, 0.1039, 0.2851], ["O", 0.7142, 0.1541, 0.6795], ["O", 0.0855, 0.5623, 0.7529], ["Sc", 0.2539, 0.1674, 0.0966], ["Sc", 0.8647, 0.3345, 0.9172], ["O", 0.8068, 0.0029, 0.1571], ["O", 0.3989, 0.5176, 0.3837], ["Ti", 0.7494, 0.3871, 0.1927], ["O", 0.6264, 0.389, 0.3065], ["O", 0.8765, 0.1489, 0.9208], ["Ti", 0.2028, 0.9731, 0.8963], ["O", 0.9696, 0.7147, 0.9018], ["O", 0.2678, 0.7519, 0.1968], ["Sc", 0.104, 0.0645, 0.3129], ["O", 0.6884, 0.3387, 0.8286], ["Sc", 0.7033, 0.3445, 0.6397], ["Sc", 0.4326, 0.0939, 0.3663], ["O", 0.5913, 0.4926, 0.5404], ["O", 0.4827, 0.9318, 0.4411], ["O", 0.894, 0.7604, 0.1553], ["O", 0.1465, 0.0487, 0.7441], ["Sc", 0.0541, 0.3593, 0.1834], ["Sc", 0.6381, 0.7843, 0.8519], ["O", 0.5772, 0.9362, 0.7651], ["O", 0.6154, 0.1205, 0.9599], ["O", 0.0157, 0.3034, 0.8123], ["O", 0.1311, 0.1298, 0.9518], ["Sc", 0.3686, 0.7568, 0.0374], ["O", 0.322, 0.02, 0.0111], ["O", 0.7758, 0.8972, 0.919], ["O", 0.8865, 0.005, 0.7262], ["O", 0.0165, 0.9521, 0.9095], ["O", 0.1926, 0.8153, 0.9774], ["O", 0.1949, 0.6413, 0.4292], ["O", 0.2185, 0.3533, 0.101], ["Sc", 0.2549, 0.3647, 0.4591], ["O", 0.0786, 0.4221, 0.5417], ["Sc", 0.7312, 0.8391, 0.0945], ["Sc", 0.8316, 0.088, 0.5676], ["O", 0.5768, 0.6197, 0.7818], ["O", 0.3356, 0.9371, 0.798], ["O", 0.0035, 0.1751, 0.6174], ["Sc", 0.1496, 0.4041, 0.7258], ["O", 0.0636, 0.1833, 0.1722], ["O", 0.3185, 0.508, 0.6286], ["O", 0.2815, 0.791, 0.5928], ["O", 0.6622, 0.8056, 0.2652], ["O", 0.3659, 0.074, 0.5721], ["O", 0.2852, 0.0894, 0.2605], ["Sc", 0.1701, 0.1019, 0.575], ["Ti", 0.5194, 0.4018, 0.4236], ["Sc", 0.3614, 0.6455, 0.5219], ["Ti", 0.6294, 0.855, 0.4204], ["O", 0.454, 0.1883, 0.8122], ["O", 0.7047, 0.6731, 0.9995], ["O", 0.6664, 0.3758, 0.0487], ["O", 0.9144, 0.4012, 0.0797], ["O", 0.7989, 0.5087, 0.6472], ["O", 0.3958, 0.2776, 0.3993], ["O", 0.1421, 0.2193, 0.4261], ["O", 0.7824, 0.7449, 0.7384], ["O", 0.4197, 0.2675, 0.0444], ["Sc", 0.9127, 0.6082, 0.744], ["Sc", 0.9701, 0.0593, 0.0626], ["Sc", 0.7317, 0.0566, 0.8268], ["Ti", 0.0529, 0.528, 0.4164], ["O", 0.0088, 0.7884, 0.6776], ["O", 0.9236, 0.1246, 0.3868], ["O", 0.5191, 0.7462, 0.5648], ["O", 0.0636, 0.9527, 0.1762], ["O", 0.2524, 0.4543, 0.8781], ["O", 0.5274, 0.8486, 0.9991], ["Sc", 0.8944, 0.6014, 0.05], ["Sc", 0.4026, 0.5472, 0.7859], ["O", 0.1673, 0.4533, 0.3095], ["O", 0.0849, 0.6035, 0.0793], ["Sc", 0.6592, 0.5174, 0.9118], ["Ti", 0.3446, 0.4199, 0.0155], ["Ti", 0.5574, 0.2689, 0.9408], ["Ti", 0.4148, 0.209, 0.6561], ["O", 0.8014, 0.2379, 0.2202], ["O", 0.9535, 0.3996, 0.3449], ["O", 0.1193, 0.9608, 0.4681], ["O", 0.8165, 0.2784, 0.5159]]}, "run_times": ["r²SCAN and HSE06 on the channel's crystal in our DFT code (8 atoms): 8 s on 16 vCPUs (Intel Xeon).", "melt, quench and vibrations of the glass with PET-MAD, 6 runs (106 atoms): 1,505 to 1,633 s each on 4 vCPUs (AMD EPYC).", "r²SCAN relaxation of the glass in our DFT code, 6 runs (106 atoms): 183 to 1,069 s each on 16 vCPUs (Intel Xeon).", "levels of the glass in our DFT code, once with HSE06 and twice with dielectric-dependent PBE0, 6 runs (106 atoms): 394 to 716 s each on 16 vCPUs (Intel Xeon).", "melt and quench of the insulator on the channel with PET-MAD, 10 runs (278 atoms): 674 to 1,589 s each on 16 vCPUs (AMD EPYC, Intel Xeon).", "r²SCAN relaxation of the stack in our DFT code, 10 runs (374 atoms): 216 to 504 s each on 16 vCPUs (Intel Xeon)."]}